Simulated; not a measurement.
{"formula": "BaLuFe4O7", "space_group": "P2_1", "property": "band gap", "method": {"name": "HSE06, without phonons or spin–orbit coupling", "program": "dft", "known_error": "In our tests on 44 magnetic insulators of 3d metals, HSE06 missed the measured gap, mostly an edge of absorption, by 0.7 eV on average, and was usually too wide."}, "notes": ["The least direct gap is taken within one spin.", "HSE06's band edges were sought on its k-mesh, at points where the ground state's bands lie at or near their edges, and where its own levels pointed to a narrower gap. So a place that symmetry doesn't fix is usually taken from those bands, and is only rough.", "Coordinates of k are in the reciprocal axes of the conventional cell.", "The remaining notes are on the crystal's structure and ground state.", "r²SCAN+U can choose the wrong magnetic order, or give one to a crystal that really has none.", "With a U, an order of the d orbitals can distort a crystal far more than it really does."], "caution": "The crystal's structure or ground state is in some doubt; see the notes after the results.", "values": {"band_gap_eV": 2.3, "gap_type": "between opposite spins", "valence_top_at": "near k = (0.44, 0, 0.29)", "conduction_bottom_at": "Γ", "least_direct_gap_eV": 2.33, "least_direct_gap_at": "Γ", "sizes_of_the_largest_moments_within_atomic_spheres_μB": {"Fe": 3.75, "O": 0.2}}, "structure": {"cell": {"a": 6.248, "b": 9.087, "c": 6.257, "beta": 90.95}, "sites": [["Ba", "2a", 0.2313, 0, 0.2643], ["Lu", "2a", 0.2455, 0.7475, 0.7504], ["Fe", "2a", 0.0081, 0.1267, 0.7673], ["Fe", "2a", 0.2478, 0.3734, 0.4973], ["Fe", "2a", 0.2835, 0.3696, 0.9739], ["Fe", "2a", 0.4957, 0.1285, 0.7349], ["O", "2a", 0.0294, 0.7577, 0.4629], ["O", "2a", 0.0419, 0.2241, 0.0353], ["O", "2a", 0.2203, 0.5062, 0.742], ["O", "2a", 0.2377, 0.5046, 0.234], ["O", "2a", 0.2432, 0.9975, 0.7221], ["O", "2a", 0.438, 0.7784, 0.0482], ["O", "2a", 0.4641, 0.2243, 0.4385]], "relaxed_in": "r²SCAN+U (U = 2.5 eV on Fe)", "starting_structure": "a calculated one from the Materials Project"}, "ground_state": {"method": "r²SCAN+U", "program": "dft", "energy_above_hull_meV_per_atom": 33, "band_gap_eV": 1.67, "magnetic_order": "ferrimagnetic", "kind_of_order_is_decided_in_this_method": false}, "notes_on_the_results": {"notes": ["The valence top is in the majority spin, and the conduction bottom in the other.", "The remaining notes are on the crystal's structure and ground state.", "The crystal's relaxation began in space group I-4 with 13 atoms in the primitive cell, and didn't keep that symmetry.", "The lowest calculated mixture of competing phases rests on the fitted energy of Fe, with which that metal's compounds are usually off by 0.1 eV for each of its atoms, and seldom by over 0.3. Alloys and other metal-rich compounds of Fe are left out in r²SCAN+U, and one of them might lower the mixture.", "The magnetic order is undecided, since the runs disagree on how the lowest states rank.", "Against the structure on which the magnetic orders were first compared, the lowest one's relaxation strains the crystal by up to 2.7% and shifts atoms by up to 0.19 Å."]}, "run_times": {"this_property": ["HSE06 single point with band energies (26 atoms, 24 k-points, bands at 8 k-points, spin-polarised): 3.3 min on 16 vCPUs (AMD EPYC)."]}}